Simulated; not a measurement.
{"formula": "K3Fe2Cl9", "space_group": "P-3m1", "property": "electric field gradients and quadrupole couplings", "method": {"name": "r²SCAN+U+rVV10 (U = 2.5 eV on Fe)", "program": "dft", "known_error": "In our tests on 74 crystals, none a known magnet or with a U, 83 quadrupole couplings lay typically 10% from the measured ones, but small ones can be far off, and in four salts with nearly degenerate d orbitals Fe's Mössbauer splittings were mostly 1.6 to 3 times too large."}, "notes": ["The gradients are for atoms at rest. Vzz is the tensor's principal value of largest size. A coupling is the size of eQVzz/h, for the isotope's tabulated quadrupole moment Q (Stone, IAEA, INDC(NDS)-0833, 2021). A site's number counts its element's sites in the structure's order.", "The gradients are those of the magnetic state, whose order, uneven filling of the orbitals or slight distortion can give a site a gradient or an asymmetry that the structure's symmetry forbids. Where it makes a site's atoms differ, the largest is given. An NQR line leaves out the hyperfine field of that order, which would split it.", "The remaining notes are on the crystal's structure and ground state.", "In our tests on five chlorides and bromides, the gap in r²SCAN with a U was up to 1.5 eV too narrow.", "r²SCAN+U+rVV10 can choose the wrong magnetic order, or give one to a crystal that really has none."], "structure": {"cell": {"a": 6.837, "c": 8.457}, "sites": [["K", "1a", 0, 0, 0], ["K", "2d", "1/3", "2/3", 0.344], ["Fe", "2d", "1/3", "2/3", 0.8145], ["Cl", "3e", 0.5, 0, 0], ["Cl", "6i", 0.1689, 0.8311, 0.6748]], "relaxed_in": "r²SCAN+U+rVV10 (U = 2.5 eV on Fe)", "starting_structure": "a calculated one from the Alexandria database"}, "values": {"sites": {"K1": {"Vzz_1e21_V_per_m2": -0.4, "asymmetry": 0.0, "isotope": "39K", "quadrupole_coupling_size_MHz": 0.588, "highest_NQR_line_MHz": 0.294}, "K2": {"Vzz_1e21_V_per_m2": 0.33, "asymmetry": 0.0, "isotope": "39K", "quadrupole_coupling_size_MHz": 0.487, "highest_NQR_line_MHz": 0.243}, "Fe": {"Vzz_1e21_V_per_m2": 2.5, "asymmetry": 0.0}, "Cl1": {"Vzz_1e21_V_per_m2": 15.0, "asymmetry": 0.0, "Vzz_axis": "towards a neighbouring Fe", "isotope": "35Cl", "quadrupole_coupling_size_MHz": 29.6, "highest_NQR_line_MHz": 14.8}, "Cl2": {"Vzz_1e21_V_per_m2": 10.6, "asymmetry": 0.03, "Vzz_axis": "towards a neighbouring Fe", "isotope": "35Cl", "quadrupole_coupling_size_MHz": 20.9, "highest_NQR_line_MHz": 10.5}}}, "ground_state": {"method": "r²SCAN+U+rVV10", "program": "dft", "energy_above_hull_meV_per_atom": 2, "magnetic_order": "antiferromagnetic"}, "notes_on_the_results": {"notes": ["By Löwdin's projections, Cl1's p orbital along the axis of Vzz holds 1.75 electrons, and the two across it 1.95 each on average; Cl2's p orbital along the axis of Vzz holds 1.74 electrons, and the two across it 1.92 each on average. These counts move charge from anions to cations, so they compare only between sites with like neighbours, and to about 0.03 electron. In our tests an imbalance of under 0.2 electron followed the gradient poorly."]}, "run_times": {"this_property": ["r²SCAN+U+rVV10 single point with electric field gradients (14 atoms, 144 k-points, spin-polarised): 46 s on 16 vCPUs (Intel Xeon).", "r²SCAN+U+rVV10 single point (14 atoms, 144 k-points, spin-polarised): 70 s on 16 vCPUs (Intel Xeon).", "Together these used 31 vCPU-minutes."]}}